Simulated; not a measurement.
{"formula": "Cs5LiAs2", "space_group": "P6_3/mmc", "property": "relaxed structure and formation energy", "method": {"name": "r²SCAN+rVV10", "program": "dft"}, "notes": ["A learned potential took the relaxation's first steps, and DFT finished it. No distortion of lower symmetry was looked for, except any that an order of spins or orbitals brings, so the crystal may be unstable against one.", "The hull is built from a list of measured and predicted phases of these elements, in the same method. Most of those were relaxed by a learned potential and then loosely by DFT, which in a few left the potential's cell as it was.", "A label such as Cs1 counts that element's sites, in the structure's order.", "The formation energy is relative to bcc Cs, bcc Li and grey As.", "Our list of phases has no other structure of this formula, so none was compared."], "caution": "Some of these results are doubtful; see the notes after them.", "values": {"formation_energy_eV_per_atom": -0.523, "energy_above_hull_meV_per_atom": 10, "cohesive_energy_eV_per_atom": 1.98, "band_gap_eV": 0.36, "gap_is_direct": false, "least_direct_gap_eV": 0.81, "density_g_per_cm3": 4.01, "volume_Å3_per_atom": 42.48, "magnetic_order": "none", "dimensions_of_bonding": 3, "is_polar": false, "nearest_neighbours_Å": {"Li–As": 2.44, "Cs–As": 3.61, "Cs–Li": 3.61}, "neighbours": {"Cs1": "3 Li at 3.61 Å and 8 Cs (2 at 3.98 and 6 at 4.25 Å)", "Cs2": "3 As at 3.61 Å, 6 Cs (3 at 4.00 and 3 at 4.25 Å) and 3 Li at 4.25 Å", "Cs3": "4 As (1 at 3.64 and 3 at 3.92 Å) and 4 Cs (1 at 3.98 and 3 at 4.00 Å) [CsAs₄ tetrahedron, angles 106 to 113°]", "Li": "2 As at 2.44 Å (180° apart) and 3 Cs at 3.61 Å", "As": "1 Li at 2.44 Å and 7 Cs (3 at 3.61, 1 at 3.64 and 3 at 3.92 Å) [distorted AsLiCs₇ cube]"}, "lowest_mixture_of_other_formulas": [{"formula": "Cs3As", "space_group": "P6_3cm", "share_of_atoms": 0.5, "formation_energy_eV_per_atom": -0.464, "structure_is_from": "the Materials Project"}, {"formula": "Cs2LiAs", "space_group": "Cmcm", "share_of_atoms": 0.5, "formation_energy_eV_per_atom": -0.603, "structure_is_from": "Alexandria"}], "energy_above_that_mixture_meV_per_atom": 10}, "structure": {"cell": {"a": 6.248, "c": 20.104}, "sites": [["Cs", "2c", "1/3", "2/3", 0.25], ["Cs", "4e", 0, 0, 0.1382], ["Cs", "4f", "1/3", "2/3", 0.052], ["Li", "2d", "1/3", "2/3", 0.75], ["As", "4f", "1/3", "2/3", 0.6289]], "relaxed_in": "r²SCAN+rVV10", "before_relaxation": {"source": "a calculated one, made by putting other elements into a structure from the Materials Project or the Crystallography Open Database and relaxing it with the learned potential PET-OMat", "space_group": "P6_3/mmc", "cell": {"a": 6.392, "c": 20.701}, "sites": [["Cs", "2c", "1/3", "2/3", 0.25], ["Cs", "4e", 0, 0, 0.1383], ["Cs", "4f", "1/3", "2/3", 0.0498], ["Li", "2d", "1/3", "2/3", 0.75], ["As", "4f", "1/3", "2/3", 0.6295]]}}, "notes_on_the_results": {"notes": ["With a gap as narrow as this crystal's, r²SCAN+rVV10 can put the wrong valley lowest, as it does in Ge.", "No moments survive from a start with parallel spins.", "The band gap is indirect, from K to Γ. The least direct gap lies at Γ.", "In r²SCAN+rVV10, a gap as narrow as this crystal's is often half the real one, or less."], "on_the_method": {"known_error": "On compounds with a large volume per atom in our tests, it missed measured formation enthalpies by 0.06 eV per atom and volumes by 1.7% on average. Its competing phases and elements may have used any of our builds. Put on one zero, their energies agreed within 0.13 meV per atom in nine of ten, but about one magnetic run in fifty ended in another state."}}, "run_times": {"relaxation_and_ground_state": ["The learned potential PET-MAD, first guess at the structure, which DFT may not use (16 atoms): 10 s on 4 vCPUs (AMD EPYC).", "r²SCAN+rVV10 single point, 3 runs (16 atoms, 32 k-points): from 11 s (light settings) to 34 s (spin-polarised) on 4 vCPUs (Intel Xeon), summing to 64 s.", "r²SCAN+rVV10 relaxation, 2 runs (16 atoms): 17 s (72 k-points, 2 steps) and 18 s (50 k-points, 6 steps) on 16 vCPUs (Intel Xeon).", "r²SCAN+rVV10 single point with band energies, 2 runs (16 atoms, 50 k-points): 8 s (bands at 45 k-points) and 11 s (bands at 12 k-points) on 16 vCPUs.", "Together these used 19 vCPU-minutes."]}}